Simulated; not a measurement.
{"formula": "Ba3(SH)4S", "space_group": "P-3m1", "property": "orbital make-up of the electronic states", "method": {"name": "r²SCAN+rVV10, with Löwdin's projections of the states", "program": "our DFT code", "known_error": "In our tests on 61 crystals, our DFT code and VASP agreed within 0.05 eV on a centre and 1 point on a share nine times in ten, but another choice of orbitals often changes a share by 10 to 60% of itself, and typically moves a centre by 0.1 eV, or by 0.3 for an early metal's d and 0.7 for a metal's p."}, "notes": ["Our DFT code projects the states on free atoms' orbitals, made orthogonal by Löwdin's method, and our own script averages over energy, so counts and shares are approximate.", "A shell's centre is the mean energy of the middle 80% of its filled states, over all its element's atoms, and its marks are the means around their 10% and 90% points. Its count includes its share of the bonds, so a formally empty shell has one too.", "Energies are from the valence-band top, and states are counted down to −12 eV, or −17 for Ba 5p and S 3p. A shell may have gaps between its marks, so its centre is a mean and needn't be a level. Weight in a distant band can pull a mark far out, and the centre too.", "The shares of the highest filled and the lowest empty state are means over any states that are degenerate with them. Those within 0.3 eV can differ, since a flatter band nearby can outweigh that state.", "The rest of the states lies in shells that aren't named, such as most elements' outer s, or in no orbital, as between the atoms. Most metals' empty p shells aren't projected on, so their neighbours' counts and shares take in part of that weight.", "The empty d shell of Ba is projected on for the shares, and not for the counts.", "The d shell of Ba is wide enough to take in part of the neighbours' states, so its weight in the filled states can be too high.", "These states are calculated without spin–orbit coupling, which would split Ba 5p.", "The remaining notes are on the crystal's structure and ground state.", "The gap in r²SCAN+rVV10 is typically 20 to 30% too narrow, by our tests."], "values": {"filled_shells": {"Ba 5p": {"electrons_per_atom": 6.0, "centre_eV": -11.54, "lower_mark_eV": -12.4, "upper_mark_eV": -10.9}, "H 1s": {"electrons_per_atom": 0.6, "centre_eV": -5.54, "lower_mark_eV": -11.2, "upper_mark_eV": -4.0}, "S 3p": {"electrons_per_atom": 5.1, "centre_eV": -1.23, "lower_mark_eV": -4.2, "upper_mark_eV": -0.2}}, "shares_within_0.3_eV_of_the_valence_band_top_percent": {"S 3p": 91, "Ba 5d": 6, "the rest": 3}, "shares_within_0.3_eV_of_the_conduction_band_bottom_percent": {"Ba 5d": 80, "H 1s": 6, "S 3p": 5, "the rest": 8}, "shares_of_the_highest_filled_state_percent": {"S 3p": 97, "Ba 5d": 1, "the rest": 3}, "shares_of_the_lowest_empty_state_percent": {"Ba 5d": 82, "H 1s": 6, "S 3p": 4, "the rest": 8}}, "structure": {"cell": {"a": 4.792, "c": 15.851}, "sites": [["Ba", "1a", 0, 0, 0], ["Ba", "2d", "1/3", "2/3", 0.3882], ["H", "2d", "1/3", "2/3", 0.1776], ["H", "2d", "1/3", "2/3", 0.7905], ["S", "1b", 0, 0, 0.5], ["S", "2d", "1/3", "2/3", 0.093], ["S", "2d", "1/3", "2/3", 0.7058]], "relaxed_in": "r²SCAN+rVV10", "starting_structure": "a calculated one, made by putting other elements into a structure from the Materials Project or the Crystallography Open Database and relaxing it with the learned potential PET-OMat"}, "ground_state": {"method": "r²SCAN+rVV10", "program": "our DFT code", "energy_above_hull_meV_per_atom": 83, "magnetic_order": "none"}, "notes_on_the_results": {"notes": ["The highest energy at which Ba 5p holds most of the states is −10.85 eV, and the next band begins 0.95 eV above that."]}, "run_times": {"this_property": ["Our DFT code, r²SCAN+rVV10 single point with density of states, 2 runs (12 atoms, 108 k-points, 784-point k-mesh for the density of states): 21 to 23 s each on 16 vCPUs (Intel Xeon).", "Of these, the runs added for the analysis of the shells (methods run: r²SCAN+rVV10) used 6.1 vCPU-minutes.", "Of these, the runs added for the analysis of the band edges (methods run: r²SCAN+rVV10) used 5.6 vCPU-minutes.", "A calculation may also rest on runs that weren't added for it."]}}